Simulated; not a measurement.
{"formula": "KAgUSe3", "space_group": "Cmcm", "property": "magnetic ordering temperature, exchange couplings and magnons", "method": {"name": "r²SCAN+rVV10 fit to collinear orders' energies, with a classical Monte Carlo", "program": "The DFT code and UppASD 6.0.2", "known_error": "Our tests had too few crystals with such spins to give its error."}, "notes": ["These values belong to the calculated collinear order, which may well not be the real one, and another order would have others.", "The couplings are from the energies of collinear orders, with the relaxed crystal held. 12 runs were made, in cells of up to 24 atoms. The k-meshes have 32 to 81 points.", "The Curie–Weiss temperature is much rougher than an ordering temperature, and can have the wrong sign where couplings compete.", "With the same couplings, quantum spins S would have mean-field and Curie–Weiss temperatures (S + 1)/S times as large as these classical ones.", "The remaining notes are on the crystal's structure and ground state.", "A partly filled 5f shell has several states in r²SCAN, and a calculation can end in one that is up to 0.1 eV per atom above the lowest, with another gap and another ranking of the magnetic orders.", "The ground state's moments on uranium are the spins alone, without the orbital moments that spin–orbit coupling brings. The real moments on uranium, and their order, may be quite different, or they may vanish.", "r²SCAN puts the filled 5f levels of uranium too high and the empty ones too low, so the real gap may be much wider than r²SCAN's.", "r²SCAN+rVV10 can choose the wrong magnetic order, or give one to a crystal that really has none."], "caution": "Some of these results are doubtful; see the notes after them.", "values": {"curie_temperature_K": null}, "structure": {"cell": {"a": 4.246, "b": 14.209, "c": 10.814}, "sites": [["K", "4c", 0, 0.2524, 0.25], ["Ag", "4c", 0, 0.5414, 0.25], ["U", "4a", 0, 0, 0], ["Se", "4c", 0, 0.9296, 0.25], ["Se", "8f", 0, 0.3682, 0.5428]], "relaxed_in": "r²SCAN+rVV10", "starting_structure": "a calculated one from the Open Quantum Materials Database"}, "ground_state": {"method": "r²SCAN+rVV10", "program": "dft", "energy_above_hull_meV_per_atom": 0, "magnetic_order": "ferromagnetic", "kind_of_order_is_decided_in_this_method": false}, "notes_on_the_results": {"notes": ["Because of the f moments of U, none of the figures below is given as a value.", "They are fitted to E = −Σ J e·e over pairs of unit vectors, so a positive J favours parallel spins. There are 4 couplings, out to 7.4 Å, which take in those of longer bonds. The model lacks a coupling between spins two steps apart along a row of neighbours, at 8.5 Å, which no order in a merely doubled cell can show. The fit misses the energies by 0.01 meV per spin, where those energies span 9.7 meV per spin. The spins are U 2.0 μB, by the orders' net moments. Spin–orbit coupling is left out, and the functional describes the f moments of U badly, so what follows may be far from the truth.", "The chief couplings in meV, each with the first atom's number of such neighbours: U–U +0.72 (2 at 4.25 Å), +4.13 (2 at 5.41 Å), −0.09 (4 at 6.88 Å), +0.01 (4 at 7.41 Å).", "All of one atom's couplings add up to: U +9.35 meV.", "In the model this order is stable against every small turn, so no spiral, canting or other order lies lower. But the coupling that the model lacks, two steps along a row, can turn such an order into a spiral, and usually lowers the ordering temperature. So a spiral isn't ruled out for the crystal.", "In a classical Monte Carlo (UppASD) it orders at 13 K, against 36 K in mean field. In one direction its order has next to no stiffness, since its layers or chains are hardly coupled or since couplings cancel, and a lone layer or chain of such spins never quite orders. So the Monte Carlo's figure is only an estimate: the temperature at which the order spreads across the finite sample that was simulated, or across one of its layers. Whether and where the real crystal orders would depend on its anisotropy and on quantum fluctuations, which are left out. The Curie–Weiss temperature is +36 K for these classical spins.", "Magnons, by UppASD's linear spin-wave theory without anisotropy: their band is 19 meV wide, and the stiffness D of ħω = Dq² is 10 meV Å², the geometric mean of three principal values that run from 0.93 to 120. That is an exchange stiffness A of 0.05 pJ/m.", "The remaining notes are on the crystal's structure and ground state.", "The magnetic order is undecided, since the lowest states are too close to rank with confidence."]}, "run_times": {"this_property": ["r²SCAN+rVV10 single point, 12 runs (spin-polarised): from 16 s (12 atoms, 81 k-points) to 2.0 min (24 atoms, 36 k-points) on 16 vCPUs, summing to 12 min.", "UppASD, classical Heisenberg Monte Carlo temperature scan with the model's ground state and spin waves (2 spins and 12 couplings per cell, supercells of some thousands of spins): 67 s on 16 vCPUs (AMD EPYC).", "Together these used 3.6 vCPU-hours."]}}